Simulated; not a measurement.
{"formula": "GaAl3O6", "space_group": "P-1", "property": "surface energy and band edges", "of": {"face": "(1 0 1)", "termination": "GaAl, with 2 O at 0.57 Å beneath it as cut"}, "method": {"name": "r²SCAN on a slab, with HSE06 for the band edges that are marked so", "program": "dft", "known_error": "In our tests on ten faces, ionisation energies were on average 0.4 eV off in HSE06 and 0.8 in r²SCAN, and up to 1.1 and 1.7 too low (MgO), and seven faces' affinities 0.3 and 0.4 eV off on average, and up to 0.9 and 1.2; the surface energy is untested."}, "notes": ["The band edges are the crystal's own, and leave out the face's states in the gap.", "The cut breaks 4.8 Al–O (1.80 Å) and 4.8 Ga–O (1.86 Å) bonds per nm², for the two new faces together.", "The slab is bare and stoichiometric. A learned potential (PET-OMat) chose its cut and starting positions, from which r²SCAN relaxed it, with its middle held. A reconstruction may have been missed.", "The remaining notes are on the crystal's structure and ground state.", "The gap in r²SCAN is typically 20 to 30% too narrow, by our tests."], "structure": {"cell": {"a": 5.67, "b": 5.864, "c": 6.13, "alpha": 76.17, "beta": 76.28, "gamma": 89.99}, "sites": [["Ga", "2i", 0.2041, 0.2051, 0.181], ["Al", "2i", 0.2035, 0.7043, 0.1822], ["Al", "2i", 0.3173, 0.0799, 0.6822], ["Al", "2i", 0.3179, 0.579, 0.6813], ["O", "2i", 0.1093, 0.3299, 0.6803], ["O", "2i", 0.1165, 0.8329, 0.6678], ["O", "2i", 0.2577, 0.5078, 0.003], ["O", "2i", 0.2586, 0.9907, 0.0034], ["O", "2i", 0.433, 0.6613, 0.3453], ["O", "2i", 0.4389, 0.1643, 0.3518]], "relaxed_in": "r²SCAN", "starting_structure": "an ordered model of a disordered alloy, made by putting other elements into a structure from the Materials Project or the Crystallography Open Database and relaxing it with the learned potential PET-OMat", "slab": {"atoms": 100, "thickness_A": 22.9, "surface_cell": {"a": 5.86, "b": 7.3, "gamma": 78.4}}}, "values": {"surface_energy_J_per_m2": 1.35, "ionisation_energy_eV": 8.22, "electron_affinity_eV": 3.56, "ionisation_energy_hse06_eV": 9.05, "electron_affinity_hse06_eV": 3.29, "gap_at_face_eV": 4.16, "filled_surface_states_above_valence_top_eV": 0.49, "tensile_surface_stress_averaged_over_directions_N_per_m": -2.6, "outer_atoms_move_out_from_slab_middle_A": {"Ga": -0.56, "Al": -0.66}}, "ground_state": {"method": "r²SCAN", "program": "dft", "energy_above_hull_meV_per_atom": 12, "magnetic_order": "none"}, "notes_on_the_results": {"notes": ["Relaxing forms new Al–O bonds of 1.91 Å in place of severed ones."]}, "run_times": {"this_property": ["The learned potential PET-OMat, first guess at the structure, which DFT may not use (20 atoms): 9 s on 4 vCPUs (AMD EPYC).", "The learned potential PET-OMat, screening and relaxations of candidate slabs, 4 runs: from 1.8 min (at most 128 atoms, 1 face) to 8.6 min (at most 128 atoms, 16 faces) on 16 vCPUs (Intel Xeon), summing to 17 min.", "r²SCAN relaxation in a fixed cell, 6 runs (9 k-points, cell with vacuum): from 9 s (40 atoms, 4 steps) to 31 s (100 atoms, 5 steps) on 16 vCPUs, summing to 1.7 min.", "r²SCAN single point, 8 runs (cell with vacuum): from 6 s (40 atoms, 9 k-points) to 30 s (100 atoms, 12 k-points) on 16 vCPUs, summing to 2.0 min.", "r²SCAN single point, 4 runs: from 11 s (20 atoms, 80 k-points) to 16 s (40 atoms, 6 k-points, cell with vacuum) on 4 vCPUs (AMD EPYC), summing to 50 s.", "r²SCAN single point with band energies, 3 runs (cell with vacuum): from 35 s (60 atoms, 16 k-points, bands at 38 k-points) to 69 s (100 atoms, 12 k-points, bands at 29 k-points) on 16 vCPUs (AMD EPYC), summing to 2.4 min.", "r²SCAN single point with band energies, 2 runs (20 atoms, 36 k-points, bands at 1 k-point): 7 s each on 4 vCPUs (AMD EPYC).", "HSE06 single point with band energies (20 atoms, 36 k-points, bands at 1 k-point): 19 s on 16 vCPUs (Intel Xeon).", "HSE06 single point, 3 runs (cell with vacuum): from 4.0 min (40 atoms, 6 k-points) to 6.5 min (60 atoms, 6 k-points) on 16 vCPUs (AMD EPYC), summing to 15 min.", "Together these used 10 vCPU-hours.", "These runs were for 3 cuts of its faces together."]}}